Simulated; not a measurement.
{"formula": "C20H20I3N4O2Re", "space_group": "P-1", "property": "spin–orbit splittings at the band edges", "method": {"name": "r²SCAN with spin–orbit coupling", "program": "dft", "known_error": "In our tests on 11 semiconductors with no atom heavier than tellurium, r²SCAN's split-off energies were typically 5% under the measured ones (in Carrier and Wei, arXiv:cond-mat/0403409), while its gaps are usually too narrow, and its spin splittings have had only one test against measurement (Sakano et al., arXiv:1205.3005)."}, "notes": ["The bands, and so the gap, were made self-consistent with spin–orbit coupling, with no atom moved.", "The crystal has an inversion, which with time reversal keeps every level twofold, so no band's spins are split.", "Coordinates of k are in the reciprocal axes of the conventional cell."], "caution": "The crystal's structure or ground state is in some doubt; see the notes after the results.", "values": {"r²SCAN_gap_without_the_coupling_eV": 1.95, "r²SCAN_gap_with_the_coupling_eV": 1.97, "valence_top_at": "Γ", "conduction_bottom_at": "zone-boundary point k = (0, 0.5, −0.5)", "valence_spin_splitting_meV": 0, "valence_spin_splitting_coefficient_α_eV_Å": 0, "conduction_spin_splitting_meV": 0, "conduction_spin_splitting_coefficient_α_eV_Å": 0}, "structure": {"cell": {"a": 7.957, "b": 8.95, "c": 9.313, "alpha": 91.8, "beta": 102.1, "gamma": 104.22}, "sites": [["N", "2i", 0.0565, 0.9366, 0.2206], ["N", "2i", 0.105, 0.8255, 0.9195], ["H", "2i", 0.0273, 0.5441, 0.2214], ["H", "2i", 0.1262, 0.3165, 0.5615], ["H", "2i", 0.138, 0.3373, 0.1237], ["H", "2i", 0.1522, 0.8231, 0.621], ["H", "2i", 0.1774, 0.2358, 0.8167], ["H", "2i", 0.2922, 0.1071, 0.2789], ["H", "2i", 0.2995, 0.5099, 0.7746], ["H", "2i", 0.3628, 0.0433, 0.5385], ["H", "2i", 0.3554, 0.9726, 0.9532], ["H", "2i", 0.4935, 0.7745, 0.8677], ["Re", "1a", 0, 0, 0], ["C", "2i", 0.0001, 0.6826, 0.8704], ["C", "2i", 0.0281, 0.2232, 0.5921], ["C", "2i", 0.0586, 0.1798, 0.7344], ["C", "2i", 0.0648, 0.5678, 0.8163], ["C", "2i", 0.1253, 0.855, 0.509], ["C", "2i", 0.2049, 0.0137, 0.3195], ["C", "2i", 0.2429, 0.976, 0.4634], ["C", "2i", 0.2435, 0.5981, 0.8133], ["C", "2i", 0.2785, 0.8556, 0.9145], ["C", "2i", 0.3519, 0.7452, 0.8637], ["O", "2i", 0.2117, 0.1316, 0.0341], ["I", "1h", 0.5, 0.5, 0.5], ["I", "2i", 0.4292, 0.6755, 0.2423]], "relaxed_in": "r²SCAN+rVV10", "starting_structure": "a measured one from the Crystallography Open Database"}, "ground_state": {"method": "r²SCAN+rVV10", "program": "dft", "energy_above_hull_meV_per_atom": 229, "magnetic_order": "none"}, "notes_on_the_results": {"notes": ["Without the coupling, neither edge is a threefold level that lies clear of the other bands, so no split-off energy is given.", "The remaining notes are on the crystal's structure and ground state.", "In our tests on crystals of molecules, so narrow a gap in r²SCAN+rVV10 was typically 25 to 40% narrower than HSE06's."]}, "run_times": {"this_property": ["r²SCAN single point, 2 runs (50 atoms): 8 s (18 k-points) and 37 s (72 k-points) on 16 vCPUs (Intel Xeon).", "r²SCAN single point with band energies, 2 runs (50 atoms, 18 k-points): 26 s (bands at 39 k-points) and 38 s (bands at 77 k-points) on 16 vCPUs (Intel Xeon).", "r²SCAN+SOC single point with band energies (50 atoms, 18 k-points, with a search for the band edges over many further k-points): 34 s on 16 vCPUs (Intel Xeon).", "Together these used 38 vCPU-minutes."]}}